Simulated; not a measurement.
{"formula": "LiTlUTe3", "space_group": "Cmcm", "property": "Bader charges", "method": {"name": "r²SCAN+rVV10, with Bader's analysis of the density", "program": "our DFT code", "known_error": "In our tests on over 100 crystals, our DFT code's and VASP's mean charges of an element differed by 0.01 e in the median, and by about 0.3 e at most, in perchlorates, where our DFT code's match a calculation with all the electrons."}, "notes": ["Sites are numbered by element in the order of the structure's list, and are given only where an element's atoms differ by 0.05 e or more.", "A Bader charge is not an oxidation state: in a salt it's usually smaller, and in an alloy it also counts how the atoms share the space.", "Our own script averages the atoms' charges, and gives any maximum of the density on a bond between two like atoms of a non-metal or metalloid to those atoms.", "The values leave out spin–orbit coupling.", "The remaining notes are on the crystal's structure and ground state.", "A partly filled 5f shell has several states in r²SCAN, and a calculation can end in one that is up to 0.1 eV per atom above the lowest, with another gap and another ranking of the magnetic orders.", "The ground state's moments on uranium are the spins alone, without the orbital moments that spin–orbit coupling brings. The real moments on uranium, and their order, may be quite different, or they may vanish.", "With moments on an open 5f shell, the gap in r²SCAN+rVV10 was typically one to two thirds of HSE06's in our tests, both without spin–orbit coupling, which may narrow them.", "With spin–orbit coupling a gap in r²SCAN+rVV10 is usually too narrow, so it needn't be nearer the real one than the gap without.", "r²SCAN+rVV10 can choose the wrong magnetic order, or give one to a crystal that really has none."], "caution": "The crystal's structure or ground state is in some doubt; see the notes after the results.", "structure": {"cell": {"a": 4.503, "b": 14.655, "c": 11.644}, "sites": [["Li", "4c", 0, 0.4631, 0.25], ["Tl", "4c", 0, 0.7462, 0.25], ["U", "4a", 0, 0, 0], ["Te", "4c", 0, 0.0698, 0.25], ["Te", "8f", 0, 0.3637, 0.0516]], "relaxed_in": "r²SCAN+rVV10", "starting_structure": "a calculated one from the Open Quantum Materials Database"}, "values": {"mean_charges_e": {"Li": 0.86, "Tl": 0.54, "U": 1.77, "Te": -1.06}, "charges_of_unlike_sites_e": {"Te1": -1.14, "Te2": -1.02}, "mean_basin_volumes_Å3": {"Li": 3.8, "Tl": 32.1, "U": 23.0, "Te": 44.4}}, "ground_state": {"method": "r²SCAN+rVV10", "program": "our DFT code", "energy_above_hull_meV_per_atom": 32, "magnetic_order": "antiferromagnetic"}, "notes_on_the_results": {"notes": ["The remaining notes are on the crystal's structure and ground state.", "In its magnetic order, a distortion shifts atoms by up to 0.01 Å, which is averaged out in the structure that is given.", "The ground state's band edges weren't searched for again with spin–orbit coupling, so its gap with that may be too wide."]}, "run_times": {"this_property": ["Our DFT code, r²SCAN+rVV10 single point with Bader charges, with its SCF unconverged (24 atoms, 144 k-points, spin-polarised): 18 min on 16 vCPUs (Intel Xeon).", "Our DFT code, r²SCAN+rVV10 single point with Bader charges (24 atoms, 144 k-points, spin-polarised): 17 min on 32 vCPUs (Intel Xeon).", "Together these used 14 vCPU-hours."]}}